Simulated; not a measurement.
{"formula": "ZnGa2Br8", "space_group": "C2/m", "property": "spin–orbit splittings at the band edges", "method": {"name": "r²SCAN with spin–orbit coupling", "program": "dft", "known_error": "In our tests on 11 semiconductors with no atom heavier than tellurium, r²SCAN's split-off energies were typically 5% under the measured ones (in Carrier and Wei, arXiv:cond-mat/0403409), while its gaps are usually too narrow, and its spin splittings have had only one test against measurement (Sakano et al., arXiv:1205.3005)."}, "notes": ["The bands, and so the gap, were made self-consistent with spin–orbit coupling, with no atom moved.", "The crystal has an inversion, which with time reversal keeps every level twofold, so no band's spins are split.", "The remaining notes are on the crystal's structure and ground state.", "The gap of a halide in r²SCAN+rVV10 is typically 25 to 35% too narrow, by our tests."], "caution": "The crystal's structure or ground state is in some doubt; see the notes after the results.", "values": {"r²SCAN_gap_without_the_coupling_eV": 3.44, "r²SCAN_gap_with_the_coupling_eV": 3.35, "valence_top_at": "Γ", "conduction_bottom_at": "Γ", "valence_spin_splitting_meV": 0, "valence_spin_splitting_coefficient_α_eV_Å": 0, "conduction_spin_splitting_meV": 0, "conduction_spin_splitting_coefficient_α_eV_Å": 0}, "structure": {"cell": {"a": 13.263, "b": 7.972, "c": 6.25, "beta": 91.63}, "sites": [["Zn", "2a", 0, 0, 0], ["Ga", "4i", 0.1764, 0, 0.6178], ["Br", "4i", 0.1734, 0, 0.2433], ["Br", "4i", 0.3417, 0, 0.7313], ["Br", "8j", 0.0821, 0.2248, 0.7628]], "relaxed_in": "r²SCAN+rVV10", "starting_structure": "a calculated one from the Alexandria database"}, "ground_state": {"method": "r²SCAN+rVV10", "program": "dft", "energy_above_hull_meV_per_atom": 11, "magnetic_order": "none"}, "notes_on_the_results": {"notes": ["Without the coupling, neither edge is a threefold level that lies clear of the other bands, so no split-off energy is given.", "The remaining notes are on the crystal's structure and ground state.", "The crystal's relaxation moved far from the starting structure."]}, "run_times": {"this_property": ["r²SCAN single point, 2 runs (11 atoms): 15 s (30 k-points) and 32 s (120 k-points) on 4 vCPUs (Intel Xeon).", "r²SCAN single point with band energies (11 atoms, 30 k-points, bands at 68 k-points): 10 s on 16 vCPUs (Intel Xeon).", "r²SCAN single point with band energies (11 atoms, 30 k-points, bands at 45 k-points): 30 s on 4 vCPUs (Intel Xeon).", "r²SCAN+SOC single point with band energies (11 atoms, 30 k-points, with a search for the band edges over many further k-points): 21 s on 16 vCPUs (Intel Xeon).", "Together these used 13 vCPU-minutes."]}}